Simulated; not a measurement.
{"material": "amorphous SiO₂/largely crystalline HfO₂ with an oxide layer of 75% Al and 25% V", "family": "dipole layers between amorphous silica and largely crystalline hafnia", "design": {"dopant": "V", "codopant": "Al", "share": 75}, "added_cations_1e14_per_cm2": {"Al": 5.44, "V": 1.81}, "method": "Learned potentials made this structure. NEP89 quenched the two films, and PET-MAD relaxed them, and then, with every mass set to 25 u, melted the middle of the stack at 5000 K, held it at 3200 K for 4.5 ps, cooled it to 1400 K in 9 ps and then to 100 K, and relaxed it. r²SCAN at 500 eV (PAW, Γ point, dipole correction) then relaxed it for up to 12 steps, towards 0.12 eV/Å. Atoms tagged 0 stayed where the potentials put them, and those tagged 2 moved as one body. The undoped stacks' and crystalline oxides' values were calculated beforehand in the DFT code, with the same PAW files. A threshold shift is the vacuum step of a blank, which is the same stack with a layer of HfO₂, less this stack's.", "check_against_measurements": "This method missed its check: for six elements, differences between mean shifts were 0.32 V off, where 0.25 was allowed and predicting no change gives 0.44. That supports a large change's direction, and not its size. The other quantities are unchecked. Measured with Al alone, in other stacks: +40 mV for each 10¹⁴/cm² (Suarez-Segovia et al., IEEE Electron Device Letters), and +0.12 V for 0.56 nm of its oxide (Zheng et al., IEEE Transactions on Electron Devices, 2022). No measured shift was compared for V.", "limits": "There is no silicon channel, gate metal or fixed charge, and the layer was put at the interface by hand. The potentials have no explicit long-range electrostatics. PET-MAD's energies favour large dipoles more than r²SCAN's do, so it probably exaggerates differences between layers. The slab's free faces can set its gap. The melt's height is fixed by an assumed volume for each oxide, which the added thickness mostly repeats.", "note": "This is one small glass. Its step scatters from glass to glass by 0.6 to 1.2 V, depending on the layer, so only the mean of many is a prediction. A state's shares are as the DFT code divides it among the atoms, and another division would give other shares.", "zero_of_the_shifts": "The blank only adds HfO₂ to HfO₂, which should shift nothing, yet its vacuum step lies 0.26 ± 0.05 V from that of the stack with no layer, for an unknown cause. So the zero of these shifts is unsure by about that much, and those from the blank were mostly more negative than the measured ones.", "threshold_shift_of_all_cells_V": {"mean": 0.284, "standard_error": 0.077, "cells": 127, "mean_from_the_stack_with_no_layer": 0.555}, "r2SCAN": {"vacuum_step_hafnia_less_silica_eV": -1.811, "slab_gap_eV": 1.818, "highest_filled_state_shares": {"O": 0.96, "Si": 0.03, "Hf": 0.0, "Al": 0.0, "V": 0.0}, "lowest_empty_state_shares": {"O": 0.26, "Si": 0.0, "Hf": 0.01, "Al": 0.02, "V": 0.72}, "threshold_shift_V": 0.134, "largest_force_left_eV_per_angstrom": 0.3, "dopants": {"Al": {"effective_coordination_number": 3.85, "oxygen_bond_angstrom": 1.763, "share_of_its_oxygens_on_Si": 0.26, "share_of_its_oxygens_on_Hf": 0.53}, "V": {"effective_coordination_number": 4.16, "oxygen_bond_angstrom": 1.736, "share_of_its_oxygens_on_Si": 0.0, "share_of_its_oxygens_on_Hf": 0.5}}, "Si_O_Si_bridges": 45, "oxygens_on_one_Si": 6, "O_O_bonds": 0}, "structure_from_the_learned_potentials": {"cell_angstrom": [10.5, 10.5, 29.0], "elements": "O O O O Si O O Si Si Si O O Si O O O O Si Si O O O O O Si Si O Si O O O O O Si Si Si O Si Si Si Si O O O O O O Si O O O O O O O O O O Si Si Si O O Si O O Si O O O Si O O O Hf O O Hf O O O Hf O O Hf O Hf Hf O O O O Hf Hf Hf O O O Hf Hf O O O O O O O Hf Hf Hf Hf O O Hf Hf O O O O Hf O O Hf Hf O Hf O Hf O O O Hf O O O O O O Hf O O O O O Al V O O Al O Al O V O O Al O O O O Al O O Al O O", "tags": "0100101111100111011011101001101010000000011100100110101000010000011011102121121212222122211211122112222222111111122211111211211212121212222212111111111111111111111111", "positions_angstrom": [[6.782, 2.084, 7.549], [8.808, 0.069, 12.784], [2.41, 1.189, 8.347], [6.141, 0.869, 5.31], [4.379, 9.715, 11.655], [6.708, 7.78, 6.578], [9.29, 2.471, 13.954], [9.593, 10.057, 11.461], [10.287, 5.252, 9.848], [8.136, 1.441, 13.352], [2.318, 3.787, 12.046], [4.824, 8.987, 5.431], [7.979, 6.825, 6.996], [4.624, 2.325, 11.856], [4.802, 5.858, 10.195], [1.047, 5.853, 10.766], [10.348, 5.186, 8.231], [2.665, 0.366, 9.709], [8.322, 7.491, 9.94], [9.706, 1.882, 7.952], [2.276, 1.516, 10.799], [5.686, 0.171, 16.458], [8.958, 6.055, 10.325], [5.014, 4.557, 7.747], [5.96, 1.464, 11.475], [10.426, 5.354, 6.616], [1.465, 5.712, 6.164], [0.888, 4.545, 11.795], [2.002, 9.408, 9.442], [2.702, 5.34, 8.442], [10.371, 3.816, 10.672], [10.083, 3.88, 6.06], [0.146, 4.847, 13.18], [9.359, 0.531, 8.786], [7.016, 2.098, 5.937], [4.957, 0.007, 6.038], [5.346, 5.989, 5.488], [6.513, 0.741, 8.406], [1.21, 9.049, 8.07], [5.143, 7.518, 6.098], [9.977, 2.309, 6.406], [6.765, 7.499, 10.351], [9.021, 8.704, 10.763], [1.572, 8.867, 14.102], [9.336, 6.486, 6.121], [7.905, 10.429, 8.425], [4.125, 10.37, 10.185], [2.366, 6.455, 7.315], [0.948, 1.643, 6.071], [5.752, 10.459, 12.116], [6.222, 1.329, 9.881], [7.331, 5.355, 7.185], [3.173, 10.162, 12.628], [8.602, 1.874, 5.597], [3.751, 3.505, 9.787], [1.222, 7.476, 7.86], [6.362, 3.542, 5.536], [3.753, 7.246, 6.961], [2.174, 0.802, 6.751], [5.535, 6.908, 11.233], [5.979, 4.816, 6.466], [10.334, 9.829, 8.345], [5.356, 10.391, 7.635], [4.13, 4.898, 9.063], [1.809, 9.721, 6.722], [4.498, 8.123, 11.539], [3.238, 2.794, 11.14], [3.577, 0.885, 5.93], [9.493, 0.761, 10.368], [6.004, 6.389, 12.69], [1.612, 10.127, 13.115], [8.545, 7.534, 8.316], [7.597, 5.432, 21.864], [0.566, 6.1, 18.17], [2.345, 6.551, 22.16], [2.429, 7.062, 20.029], [2.134, 10.367, 16.395], [9.347, 1.3, 22.162], [0.644, 9.518, 18.799], [7.595, 7.958, 21.672], [9.755, 6.934, 15.809], [4.095, 3.967, 23.26], [4.087, 2.711, 21.677], [5.846, 7.924, 23.623], [2.345, 1.302, 22.162], [2.13, 7.335, 16.26], [5.847, 6.55, 22.155], [4.095, 9.216, 23.258], [2.348, 5.117, 23.69], [7.516, 6.322, 17.74], [2.286, 1.495, 20.069], [0.592, 7.958, 21.674], [7.641, 2.59, 19.55], [0.332, 1.83, 15.445], [7.39, 7.811, 19.43], [5.849, 5.116, 23.684], [0.594, 2.708, 21.679], [9.417, 1.338, 20.02], [6.222, 4.78, 17.48], [5.846, 1.3, 22.16], [9.346, 2.672, 23.632], [2.343, 7.924, 23.63], [5.846, 10.364, 23.687], [2.347, 10.366, 23.688], [4.095, 0.185, 21.868], [7.595, 2.708, 21.676], [5.87, 6.611, 20.012], [0.693, 5.792, 16.294], [0.569, 7.603, 19.458], [3.986, 2.969, 19.526], [5.566, 0.075, 18.599], [5.971, 9.231, 20.083], [4.156, 6.518, 17.842], [0.595, 9.213, 23.259], [7.596, 9.212, 23.257], [9.346, 10.363, 23.689], [3.629, 9.52, 18.796], [2.207, 2.579, 16.127], [5.948, 8.528, 17.834], [0.516, 2.954, 19.581], [9.246, 7.05, 20.061], [7.596, 0.183, 21.87], [9.44, 0.158, 18.118], [4.294, 7.84, 19.584], [9.345, 7.921, 23.626], [2.241, 0.384, 18.276], [2.251, 3.942, 19.433], [7.597, 3.966, 23.257], [5.744, 1.541, 20.078], [9.345, 5.115, 23.686], [7.532, 0.862, 18.381], [0.596, 3.964, 23.263], [4.022, 1.48, 18.164], [5.845, 2.675, 23.628], [10.412, 3.956, 15.705], [0.596, 0.181, 21.869], [0.598, 5.43, 21.87], [2.344, 2.675, 23.634], [9.348, 6.549, 22.157], [4.087, 7.96, 21.674], [9.209, 3.769, 19.229], [4.095, 5.434, 21.869], [6.018, 3.947, 19.296], [0.559, 1.674, 17.967], [6.643, 6.285, 14.304], [3.834, 6.588, 16.223], [5.375, 5.798, 15.607], [2.799, 5.136, 15.571], [2.456, 8.919, 15.541], [6.887, 3.076, 16.837], [5.833, 8.938, 16.106], [8.646, 8.727, 17.893], [3.539, 3.521, 15.985], [1.185, 0.994, 13.893], [9.568, 0.555, 16.215], [8.321, 7.466, 16.591], [7.156, 1.136, 14.554], [4.228, 3.955, 17.505], [7.904, 5.144, 14.504], [7.274, 2.132, 12.149], [9.36, 4.268, 14.226], [4.23, 8.311, 15.569], [7.05, 7.857, 15.331], [6.198, 1.771, 15.795], [0.633, 9.836, 11.863], [4.762, 2.707, 15.156]]}, "structure_after_r2SCAN": {"cell_angstrom": [10.5, 10.5, 29.0], "elements": "O O O O Si O O Si Si Si O O Si O O O O Si Si O O O O O Si Si O Si O O O O O Si Si Si O Si Si Si Si O O O O O O Si O O O O O O O O O O Si Si Si O O Si O O Si O O O Si O O O Hf O O Hf O O O Hf O O Hf O Hf Hf O O O O Hf Hf Hf O O O Hf Hf O O O O O O O Hf Hf Hf Hf O O Hf Hf O O O O Hf O O Hf Hf O Hf O Hf O O O Hf O O O O O O Hf O O O O O Al V O O Al O Al O V O O Al O O O O Al O O Al O O", "tags": "0100101111100111011011101001101010000000011100100110101000010000011011102121121212222122211211122112222222111111122211111211211212121212222212111111111111111111111111", "positions_angstrom": [[6.782, 2.084, 7.549], [8.73, -0.36, 12.676], [2.41, 1.189, 8.347], [6.141, 0.869, 5.31], [4.433, 9.595, 11.616], [6.708, 7.78, 6.578], [9.422, 1.872, 13.839], [9.65, 9.87, 11.378], [10.286, 5.147, 9.853], [8.131, 0.997, 13.324], [2.405, 3.732, 12.008], [4.824, 8.987, 5.431], [7.979, 6.825, 6.996], [4.704, 2.291, 11.864], [4.801, 5.873, 10.139], [0.986, 5.766, 10.848], [10.348, 5.186, 8.231], [2.73, 0.321, 9.681], [8.354, 7.363, 9.916], [9.706, 1.882, 7.952], [2.391, 1.455, 10.797], [5.802, -0.75, 16.325], [8.91, 5.888, 10.284], [5.014, 4.557, 7.747], [5.997, 1.378, 11.479], [10.426, 5.354, 6.616], [1.465, 5.712, 6.164], [0.93, 4.388, 11.785], [2.023, 9.389, 9.426], [2.702, 5.34, 8.442], [10.425, 3.687, 10.638], [10.083, 3.88, 6.06], [0.251, 4.449, 13.255], [9.359, 0.531, 8.786], [7.016, 2.098, 5.937], [4.957, 0.007, 6.038], [5.346, 5.989, 5.488], [6.513, 0.741, 8.406], [1.21, 9.049, 8.07], [5.143, 7.518, 6.098], [9.977, 2.309, 6.406], [6.82, 7.45, 10.386], [9.186, 8.51, 10.663], [1.783, 8.236, 13.651], [9.336, 6.486, 6.121], [7.905, 10.429, 8.425], [4.174, 10.234, 10.14], [2.366, 6.455, 7.315], [0.948, 1.643, 6.071], [5.78, 10.367, 12.076], [6.22, 1.32, 9.883], [7.331, 5.355, 7.185], [3.23, 10.036, 12.587], [8.602, 1.874, 5.597], [3.813, 3.483, 9.773], [1.222, 7.476, 7.86], [6.362, 3.542, 5.536], [3.753, 7.246, 6.961], [2.174, 0.802, 6.751], [5.598, 6.79, 11.218], [5.979, 4.816, 6.466], [10.334, 9.829, 8.345], [5.356, 10.391, 7.635], [4.13, 4.898, 9.063], [1.809, 9.721, 6.722], [4.606, 8.005, 11.636], [3.331, 2.746, 11.116], [3.577, 0.885, 5.93], [9.497, 0.661, 10.387], [6.056, 6.03, 12.553], [1.702, 9.698, 13.023], [8.545, 7.534, 8.316], [7.612, 4.26, 21.696], [0.779, 5.306, 17.847], [2.36, 5.379, 21.993], [2.456, 5.98, 19.862], [2.381, 9.165, 16.252], [9.362, 0.128, 21.994], [0.676, 8.488, 18.621], [7.61, 6.786, 21.504], [9.79, 6.102, 15.605], [4.11, 2.796, 23.093], [4.102, 1.539, 21.51], [5.86, 6.752, 23.456], [2.36, 0.13, 21.994], [2.291, 6.333, 15.521], [5.862, 5.378, 21.988], [4.109, 8.045, 23.091], [2.363, 3.945, 23.523], [7.534, 5.342, 17.581], [2.32, 0.38, 19.9], [0.607, 6.786, 21.507], [7.615, 1.517, 19.348], [0.201, 1.121, 15.485], [7.438, 6.766, 19.267], [5.863, 3.944, 23.517], [0.608, 1.536, 21.512], [9.425, 0.222, 19.849], [6.081, 3.941, 17.882], [5.861, 0.128, 21.993], [9.361, 1.501, 23.465], [2.358, 6.752, 23.462], [5.86, 9.192, 23.52], [2.361, 9.194, 23.521], [4.11, -0.987, 21.701], [7.61, 1.536, 21.509], [5.884, 5.457, 19.681], [0.785, 5.008, 15.97], [0.601, 6.592, 19.301], [3.923, 1.848, 19.45], [5.555, -0.994, 18.453], [5.971, 8.092, 19.943], [4.229, 5.59, 17.509], [0.61, 8.041, 23.092], [7.611, 8.04, 23.09], [9.361, 9.191, 23.521], [3.635, 8.499, 18.733], [2.159, 1.612, 16.214], [5.967, 7.55, 17.646], [0.505, 1.844, 19.464], [9.286, 5.947, 19.876], [7.611, -0.989, 21.703], [9.449, -0.878, 17.955], [4.286, 6.783, 19.398], [9.36, 6.749, 23.459], [2.265, -0.675, 18.036], [2.203, 2.864, 19.389], [7.612, 2.794, 23.089], [5.749, 0.402, 19.927], [9.36, 3.943, 23.519], [7.537, -0.233, 18.245], [0.611, 2.793, 23.096], [4.044, 0.462, 17.97], [5.859, 1.504, 23.461], [10.397, 3.215, 15.647], [0.611, -0.99, 21.702], [0.613, 4.258, 21.703], [2.359, 1.503, 23.466], [9.362, 5.377, 21.99], [4.102, 6.788, 21.507], [9.22, 2.695, 19.155], [4.11, 4.262, 21.702], [5.984, 2.885, 19.529], [0.56, 0.622, 17.806], [6.742, 5.584, 14.072], [3.974, 5.614, 15.853], [5.431, 4.959, 15.264], [2.938, 4.063, 15.507], [2.674, 7.986, 15.066], [6.826, 2.185, 17.192], [5.914, 8.036, 15.942], [8.678, 7.693, 17.781], [3.535, 2.508, 16.102], [1.21, 0.323, 14.069], [9.488, -0.308, 16.094], [8.353, 6.484, 16.449], [7.257, 0.688, 14.598], [4.204, 3.046, 17.624], [7.942, 4.403, 14.2], [7.33, 1.9, 12.228], [9.445, 3.633, 14.104], [4.397, 7.388, 15.262], [7.153, 7.001, 15.201], [6.28, 0.948, 15.931], [0.692, 9.72, 11.776], [4.794, 1.764, 15.293]]}, "run_times": ["melt and quench of 2 cells with the learned potential PET-MAD, 64 runs (166 atoms): 2,394 to 5,449 s each on 4 vCPUs (AMD EPYC, Intel Xeon).", "r²SCAN relaxation, 128 runs (166 atoms): 111 to 646 s each on 16 vCPUs (AMD EPYC, Intel Xeon).", "HSE06 single point, 4 runs (166 atoms): 408 to 1,117 s each on 16 vCPUs (AMD EPYC, Intel Xeon)."]}